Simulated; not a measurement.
{"material": "amorphous SiO₂/largely crystalline HfO₂ with an oxide layer of 75% Li and 25% W", "family": "dipole layers between amorphous silica and largely crystalline hafnia", "design": {"dopant": "Li", "codopant": "W", "share": 25}, "added_cations_1e14_per_cm2": {"Li": 5.44, "W": 1.81}, "method": "Learned potentials made this structure. NEP89 quenched the two films, and PET-MAD relaxed them, and then, with every mass set to 25 u, melted the middle of the stack at 5000 K, held it at 3200 K for 4.5 ps, cooled it to 1400 K in 9 ps and then to 100 K, and relaxed it. r²SCAN at 500 eV (PAW, Γ point, dipole correction) then relaxed it for up to 12 steps, towards 0.12 eV/Å. Atoms tagged 0 stayed where the potentials put them, and those tagged 2 moved as one body. The undoped stacks' and crystalline oxides' values were calculated beforehand in the DFT code, with the same PAW files. A threshold shift is the vacuum step of a blank, which is the same stack with a layer of HfO₂, less this stack's.", "check_against_measurements": "This method missed its check: for six elements, differences between mean shifts were 0.32 V off, where 0.25 was allowed and predicting no change gives 0.44. That supports a large change's direction, and not its size. The other quantities are unchecked. No measured shift was compared for Li. No measured shift was compared for W.", "limits": "There is no silicon channel, gate metal or fixed charge, and the layer was put at the interface by hand. The potentials have no explicit long-range electrostatics. PET-MAD's energies favour large dipoles more than r²SCAN's do, so it probably exaggerates differences between layers. The slab's free faces can set its gap. The melt's height is fixed by an assumed volume for each oxide, which the added thickness mostly repeats.", "note": "This is one small glass. Its step scatters from glass to glass by 0.6 to 1.2 V, depending on the layer, so only the mean of many is a prediction. A state's shares are as the DFT code divides it among the atoms, and another division would give other shares.", "zero_of_the_shifts": "The blank only adds HfO₂ to HfO₂, which should shift nothing, yet its vacuum step lies 0.26 ± 0.05 V from that of the stack with no layer, for an unknown cause. So the zero of these shifts is unsure by about that much, and those from the blank were mostly more negative than the measured ones.", "threshold_shift_of_all_cells_V": {"mean": -0.741, "standard_error": 0.079, "cells": 127, "mean_from_the_stack_with_no_layer": -0.474}, "r2SCAN": {"vacuum_step_hafnia_less_silica_eV": -0.2, "slab_gap_eV": 3.479, "highest_filled_state_shares": {"O": 0.95, "Si": 0.0, "Hf": 0.05, "Li": 0.0, "W": 0.0}, "lowest_empty_state_shares": {"O": 0.4, "Si": 0.01, "Hf": 0.03, "Li": 0.02, "W": 0.54}, "threshold_shift_V": -1.658, "largest_force_left_eV_per_angstrom": 0.096, "dopants": {"Li": {"effective_coordination_number": 2.89, "oxygen_bond_angstrom": 1.942, "share_of_its_oxygens_on_Si": 0.35, "share_of_its_oxygens_on_Hf": 0.65}, "W": {"effective_coordination_number": 3.76, "oxygen_bond_angstrom": 1.792, "share_of_its_oxygens_on_Si": 0.25, "share_of_its_oxygens_on_Hf": 0.25}}, "Si_O_Si_bridges": 44, "oxygens_on_one_Si": 8, "O_O_bonds": 0}, "structure_from_the_learned_potentials": {"cell_angstrom": [10.5, 10.5, 28.0], "elements": "O O Si O Si O O O O O Si Si O O O O O O O Si O O Si O O O O O Si O O O O Si O Si O Si O O Si O O O Si O O O Si O Si Si Si Si Si O O O O O O O O O Si Si Si Si O Si O Si Hf O O O Hf Hf O O O O O O Hf Hf O O O O O O O O O O O O O O O Hf Hf O O Hf Hf O O Hf Hf O O O Hf O O Hf Hf Hf O Hf O O O O O Hf O O Hf Hf O Hf O O O O Hf Hf O O Hf Hf O O Li W O O Li O O Li Li O W O Li Li O", "tags": "00010011011110000011101100110101000001010110010010111111110011111000000011221221212122212111122122222211211112222122112211212112221121111212111211111111111111111", "positions_angstrom": [[3.497, 2.172, 6.1], [4.709, 10.22, 8.427], [0.591, 2.062, 8.462], [7.479, 2.601, 9.043], [2.102, 1.363, 6.11], [1.678, 7.81, 5.002], [0.901, 2.131, 10.037], [2.952, 3.388, 11.251], [9.574, 1.588, 8.118], [8.424, 0.614, 10.447], [6.884, 3.986, 9.564], [8.628, 5.75, 11.587], [5.494, 3.776, 10.36], [1.025, 2.388, 5.444], [9.637, 4.157, 6.193], [4.038, 8.484, 5.654], [7.383, 0.137, 8.069], [5.687, 0.768, 6.26], [5.211, 7.727, 10.391], [4.203, 4.412, 11.071], [9.312, 5.439, 12.97], [10.448, 8.305, 8.735], [4.652, 1.014, 9.428], [7.966, 4.623, 10.59], [1.365, 6.654, 7.383], [8.922, 6.267, 7.813], [7.786, 7.947, 9.517], [2.373, 7.779, 9.685], [2.509, 8.99, 5.76], [6.862, 9.325, 11.637], [2.26, 10.498, 5.235], [3.251, 1.019, 10.204], [4.19, 7.248, 8.031], [8.236, 1.189, 8.937], [9.948, 6.637, 5.467], [6.011, 10.142, 7.401], [7.526, 5.428, 5.773], [3.924, 7.121, 9.602], [5.747, 3.474, 6.175], [3.116, 9.986, 17.092], [4.978, 2.168, 6.714], [7.329, 6.786, 11.833], [9.699, 6.501, 10.483], [4.911, 2.234, 8.357], [9.001, 5.64, 6.322], [8.121, 6.027, 15.468], [5.216, 6.1, 6.135], [1.629, 1.094, 7.658], [2.204, 1.962, 11.004], [0.963, 3.523, 7.822], [4.902, 4.571, 14.013], [9.204, 7.252, 9.081], [7.096, 0.398, 11.376], [0.903, 0.85, 13.724], [6.782, 7.939, 10.82], [3.626, 5.64, 10.162], [5.314, 10.158, 14.816], [1.606, 1.261, 12.323], [6.573, 4.87, 8.228], [2.074, 9.091, 7.313], [7.286, 1.176, 12.81], [5.83, 0.942, 10.535], [8.345, 8.124, 18.368], [1.518, 7.024, 12.942], [8.47, 1.591, 13.962], [6.244, 4.941, 6.621], [4.938, 7.596, 6.663], [1.471, 7.997, 8.308], [6.199, 8.6, 6.935], [1.042, 6.544, 5.784], [1.518, 5.007, 5.5], [0.704, 3.779, 6.219], [2.641, 9.096, 18.822], [7.926, 2.818, 18.817], [6.314, 6.535, 21.183], [9.814, 4.012, 20.993], [6.256, 3.995, 18.952], [8.064, 5.42, 21.475], [8.06, 9.299, 22.929], [8.936, 3.098, 14.029], [6.314, 4.011, 20.991], [6.07, 7.74, 16.903], [2.814, 6.534, 21.184], [4.765, 2.674, 18.793], [4.563, 5.42, 21.475], [1.062, 0.172, 21.461], [8.067, 6.86, 22.995], [8.013, 5.342, 19.236], [9.813, 1.291, 21.175], [9.599, 8.425, 13.112], [6.247, 0.514, 17.394], [6.145, 5.162, 17.341], [5.936, 3.344, 14.233], [4.561, 9.3, 22.933], [4.564, 6.859, 22.998], [1.106, 4.814, 19.086], [6.311, 9.263, 20.979], [4.562, 4.046, 22.944], [9.814, 6.537, 21.173], [4.562, 1.604, 22.99], [9.814, 9.266, 20.977], [6.314, 8.009, 22.565], [4.55, 6.476, 16.708], [4.302, 10.36, 19.346], [2.814, 9.26, 20.978], [8.126, 1.3, 17.446], [9.616, 4.178, 18.645], [4.465, 1.411, 12.987], [8.218, 0.171, 19.295], [1.062, 5.42, 21.474], [9.814, 8.008, 22.56], [1.064, 4.046, 22.946], [1.063, 1.603, 22.992], [4.552, 5.152, 19.426], [2.814, 8.009, 22.566], [2.813, 1.287, 21.173], [3.26, 7.268, 18.162], [4.314, 0.989, 17.697], [9.814, 2.753, 22.573], [6.313, 2.753, 22.571], [0.841, 8.048, 18.203], [9.476, 4.607, 15.196], [8.062, 4.046, 22.947], [7.525, 1.255, 15.254], [2.812, 4.01, 20.99], [9.804, 5.721, 17.372], [2.488, 2.371, 17.684], [4.562, 0.171, 21.459], [1.059, 6.859, 22.995], [6.313, 1.287, 21.177], [2.366, 3.223, 15.821], [3.004, 3.91, 18.914], [8.063, 1.604, 22.993], [7.746, 6.551, 17.38], [3.059, 4.886, 17.113], [3.38, 4.167, 14.396], [1.095, 10.359, 19.374], [1.062, 9.299, 22.932], [1.428, 6.475, 17.096], [8.063, 0.174, 21.46], [2.822, 7.141, 15.661], [5.28, 5.924, 14.805], [9.812, 9.443, 18.733], [2.813, 2.753, 22.569], [9.594, 0.072, 17.112], [9.786, 0.692, 13.626], [3.203, 9.172, 15.439], [5.421, 1.401, 14.401], [0.988, 4.777, 15.51], [0.184, 7.428, 15.531], [6.285, 9.462, 16.24], [4.741, 5.027, 12.448], [9.351, 3.207, 16.824], [6.755, 9.341, 19.068], [7.016, 6.526, 14.075], [1.446, 9.804, 14.102], [0.561, 8.144, 13.95], [1.332, 1.852, 14.872], [1.084, 6.807, 11.114], [2.356, 5.81, 14.28], [4.229, 1.946, 15.727]]}, "structure_after_r2SCAN": {"cell_angstrom": [10.5, 10.5, 28.0], "elements": "O O Si O Si O O O O O Si Si O O O O O O O Si O O Si O O O O O Si O O O O Si O Si O Si O O Si O O O Si O O O Si O Si Si Si Si Si O O O O O O O O O Si Si Si Si O Si O Si Hf O O O Hf Hf O O O O O O Hf Hf O O O O O O O O O O O O O O O Hf Hf O O Hf Hf O O Hf Hf O O O Hf O O Hf Hf Hf O Hf O O O O O Hf O O Hf Hf O Hf O O O O Hf Hf O O Hf Hf O O Li W O O Li O O Li Li O W O Li Li O", "tags": "00010011011110000011101100110101000001010110010010111111110011111000000011221221212122212111122122222211211112222122112211212112221121111212111211111111111111111", "positions_angstrom": [[3.497, 2.172, 6.1], [4.709, 10.22, 8.427], [0.591, 2.062, 8.462], [7.486, 2.605, 9.042], [2.102, 1.363, 6.11], [1.678, 7.81, 5.002], [0.876, 2.138, 10.028], [2.894, 3.425, 11.173], [9.574, 1.588, 8.118], [8.426, 0.587, 10.423], [6.861, 3.974, 9.566], [8.591, 5.782, 11.543], [5.456, 3.746, 10.318], [1.025, 2.388, 5.444], [9.637, 4.157, 6.193], [4.038, 8.484, 5.654], [7.383, 0.137, 8.069], [5.687, 0.768, 6.26], [5.194, 7.754, 10.381], [4.173, 4.41, 11.014], [9.35, 5.536, 12.897], [10.448, 8.305, 8.735], [4.626, 1.016, 9.418], [7.922, 4.616, 10.608], [1.365, 6.654, 7.383], [8.922, 6.267, 7.813], [7.772, 7.976, 9.489], [2.372, 7.786, 9.673], [2.509, 8.99, 5.76], [6.847, 9.346, 11.627], [2.26, 10.498, 5.235], [3.222, 1.03, 10.182], [4.19, 7.248, 8.031], [8.236, 1.189, 8.937], [9.948, 6.637, 5.467], [6.011, 10.142, 7.401], [7.526, 5.428, 5.773], [3.916, 7.134, 9.597], [5.747, 3.474, 6.175], [2.84, 10.151, 16.861], [4.978, 2.168, 6.714], [7.292, 6.804, 11.79], [9.664, 6.474, 10.426], [4.911, 2.234, 8.357], [9.001, 5.64, 6.322], [7.778, 6.177, 15.207], [5.216, 6.1, 6.135], [1.629, 1.094, 7.658], [2.182, 1.975, 10.991], [0.963, 3.523, 7.822], [4.692, 4.688, 13.95], [9.188, 7.274, 9.064], [7.08, 0.413, 11.332], [0.732, 0.88, 13.628], [6.766, 7.974, 10.791], [3.622, 5.635, 10.088], [5.224, 10.308, 14.504], [1.559, 1.271, 12.288], [6.573, 4.87, 8.228], [2.074, 9.091, 7.313], [7.202, 1.33, 12.655], [5.817, 0.922, 10.482], [8.049, 8.304, 18.09], [1.49, 7.065, 12.753], [8.346, 1.732, 13.812], [6.244, 4.941, 6.621], [4.938, 7.596, 6.663], [1.471, 7.997, 8.308], [6.199, 8.6, 6.935], [1.042, 6.544, 5.784], [1.518, 5.007, 5.5], [0.704, 3.779, 6.219], [2.308, 9.287, 18.578], [7.625, 3.015, 18.605], [5.994, 6.733, 20.926], [9.494, 4.21, 20.736], [5.962, 4.175, 18.711], [7.744, 5.618, 21.218], [7.74, 9.497, 22.672], [8.808, 3.236, 13.847], [5.994, 4.209, 20.734], [5.743, 7.938, 16.723], [2.494, 6.733, 20.928], [4.47, 2.865, 18.569], [4.244, 5.619, 21.218], [0.742, 0.37, 21.204], [7.747, 7.058, 22.738], [7.703, 5.542, 18.98], [9.493, 1.49, 20.918], [9.602, 8.504, 12.682], [5.94, 0.768, 17.096], [5.839, 5.35, 17.107], [5.769, 3.536, 14.326], [4.241, 9.498, 22.676], [4.244, 7.058, 22.741], [0.81, 5.042, 18.794], [5.991, 9.461, 20.723], [4.242, 4.244, 22.687], [9.494, 6.736, 20.916], [4.242, 1.802, 22.733], [9.494, 9.464, 20.721], [5.995, 8.208, 22.309], [4.229, 6.658, 16.596], [4.01, 10.516, 19.102], [2.494, 9.459, 20.722], [7.859, 1.5, 17.224], [9.308, 4.362, 18.411], [4.437, 1.719, 12.802], [7.894, 0.356, 19.033], [0.743, 5.618, 21.217], [9.494, 8.206, 22.303], [0.744, 4.244, 22.689], [0.743, 1.802, 22.735], [4.252, 5.36, 19.156], [2.494, 8.207, 22.309], [2.493, 1.485, 20.917], [2.883, 7.422, 17.981], [4.017, 1.169, 17.493], [9.494, 2.952, 22.316], [5.993, 2.951, 22.315], [0.501, 8.259, 17.885], [9.239, 4.827, 14.987], [7.742, 4.244, 22.691], [7.355, 1.429, 15.073], [2.492, 4.209, 20.733], [9.478, 5.879, 17.097], [2.208, 2.529, 17.481], [4.242, 0.369, 21.202], [0.739, 7.057, 22.738], [5.993, 1.486, 20.92], [2.095, 3.348, 15.619], [2.718, 4.093, 18.678], [7.743, 1.802, 22.737], [7.435, 6.723, 17.125], [2.81, 5.029, 16.872], [3.152, 4.241, 14.181], [0.78, 10.558, 19.115], [0.742, 9.497, 22.675], [1.1, 6.622, 16.894], [7.743, 0.372, 21.203], [2.474, 7.328, 15.476], [4.895, 6.117, 14.666], [9.504, 9.633, 18.475], [2.493, 2.951, 22.312], [9.311, 0.264, 16.865], [9.619, 0.77, 13.469], [2.792, 9.286, 15.26], [5.264, 1.576, 14.292], [0.75, 4.888, 15.334], [-0.166, 7.405, 15.187], [6.022, 9.642, 16.039], [4.73, 5.059, 12.359], [9.085, 3.365, 16.632], [6.447, 9.481, 18.824], [6.582, 6.758, 13.946], [1.259, 9.834, 14.002], [0.434, 8.157, 13.69], [1.085, 1.909, 14.768], [1.08, 6.629, 11.01], [2.209, 5.922, 14.152], [3.92, 2.014, 15.497]]}, "run_times": ["melt and quench of 2 cells with the learned potential PET-MAD, 64 runs (161 atoms): 2,930 to 5,419 s each on 4 vCPUs (AMD EPYC, Intel Xeon).", "r²SCAN relaxation, 127 runs (161 atoms): 95 to 744 s each on 16 vCPUs (AMD EPYC, Intel Xeon).", "HSE06 single point, 4 runs (161 atoms): 447 to 603 s each on 16 vCPUs (AMD EPYC, Intel Xeon)."]}